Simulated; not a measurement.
{"material": "amorphous B₀.₈Ga₀.₂O₁.₅ on GaN", "family": "amorphous insulators on GaN and silicon carbide", "design": {"channel": "GaN", "host": "B", "guest": "Ga", "share": 0.2, "nitrogen": 0}, "what": "one cell of amorphous B₀.₈Ga₀.₂O₁.₅", "formula": "Ga10B40O75", "method": "Quenched from the melt with the learned potential PET-MAD, which also gave the vibrations, and relaxed with its cell in r²SCAN (our DFT code). The gap with vibrations is from one snapshot, so its difference from the gap at rest is noisy. A gap is at Γ. It passes over one filled level for every 20 anions, and up to as many empty ones that are spread over fewer than ten atoms. The optical permittivity is from r²SCAN in VASP.", "check_against_measurements": {"summary": "Barriers for holes were compared with 18 photoemission values from three groups, mostly of simple oxides on GaN. A change of insulator within one group's values was 0.63 eV off, against 1.03 eV for predicting no change, but among the metal oxides alone it was hardly better than predicting no change. Barriers for electrons failed the same check (1.6 eV off, no better than no change), and oxynitrides, the interface's own dipole and the other properties are unchecked.", "properties": {"barrier for holes": {"bar": "missed, with an error in a change of 0.63 eV, where 0.5 was allowed and predicting no change gives 1.03", "least_change_taken_as_resolved": "0.65 eV"}}, "failed": {"barrier for electrons": "an error in a change of 1.63 eV, against a bar of 0.50 and 1.60 for predicting no change"}}, "known_limit": "Against 12 measured cases on GaN and SiC, ten of this method's conduction edges were within about 0.8 eV, as often high as low. MgO's was about 3 eV too low, and that of an oxide of Al and Ti 1.5 eV too high. So a change in the barrier for electrons between insulators was no better than predicting none.", "caveats": ["By our own rule, a cell is partly crystallised if its cations' strongest Bragg peak is over half a perfect crystal's. Glassy ones have 0.15 to 0.4 of it, and some lie between.", "The hybrid's gaps of these glasses can miss those of real films by about 2 eV either way. Silica's is 9.9 eV against a measured 8.9 (Afanas'ev and Stesmans, 2000), and MgO's barriers on GaN are 2.3 eV for holes and 0.1 for electrons, against a measured 1.2 and 2.8 (Supardan and colleagues, 2019)."], "quench_ps": 13.8, "partly_crystallised": false, "density_g_cm3": 2.241, "optical_permittivity_zz": 2.172, "gap_ev": {"r2scan": 4.992, "hse06": 6.195, "dielectric_dependent_pbe0": 9.176, "dielectric_dependent_pbe0_with_vibrations": 8.784}, "cations": {"B": {"anions_around": 3.05, "median_bond_angstrom": 1.371}, "Ga": {"anions_around": 4.4, "median_bond_angstrom": 1.883}}, "largest_force_left_ev_angstrom": 0.189, "structure_from_learned_potential": {"lattice_angstrom": [[12.019, 0.0, 0.0], [0.0, 12.019, 0.0], [0.0, 0.0, 12.019]], "sites_fractional": [["Ga", 0.1468, 0.7364, 0.6155], ["O", 0.2759, 0.975, 0.9656], ["O", 0.9424, 0.7376, 0.3015], ["O", 0.8076, 0.2117, 0.5352], ["O", 0.3875, 0.6299, 0.5914], ["O", 0.157, 0.4211, 0.7616], ["O", 0.0969, 0.4789, 0.2813], ["B", 0.8454, 0.6173, 0.1151], ["O", 0.9314, 0.9926, 0.5955], ["O", 0.7184, 0.7887, 0.3635], ["O", 0.2912, 0.5207, 0.2815], ["O", 0.5024, 0.0926, 0.191], ["O", 0.8464, 0.6311, 0.6941], ["O", 0.6134, 0.7724, 0.6796], ["B", 0.7856, 0.5794, 0.6125], ["O", 0.3643, 0.203, 0.2703], ["B", 0.175, 0.783, 0.3856], ["B", 0.3509, 0.3638, 0.6808], ["Ga", 0.0366, 0.6176, 0.2455], ["Ga", 0.8079, 0.8851, 0.065], ["O", 0.7118, 0.7994, 0.8513], ["B", 0.6174, 0.8098, 0.3998], ["B", 0.684, 0.4301, 0.3108], ["B", 0.7283, 0.2348, 0.0689], ["B", 0.175, 0.3085, 0.7414], ["Ga", 0.0458, 0.9671, 0.2608], ["B", 0.4046, 0.0967, 0.7134], ["O", 0.5561, 0.5463, 0.0761], ["O", 0.5932, 0.6462, 0.8283], ["B", 0.3135, 0.5532, 0.617], ["B", 0.9596, 0.6303, 0.6748], ["B", 0.4895, 0.2727, 0.7788], ["O", 0.205, 0.5862, 0.6588], ["O", 0.6838, 0.9069, 0.1397], ["Ga", 0.6176, 0.037, 0.1189], ["Ga", 0.6797, 0.0591, 0.6929], ["B", 0.9431, 0.7841, 0.1855], ["O", 0.5671, 0.7471, 0.4894], ["O", 0.3278, 0.4428, 0.6035], ["O", 0.0054, 0.6954, 0.5947], ["B", 0.3838, 0.933, 0.5973], ["O", 0.7982, 0.9339, 0.727], ["B", 0.7291, 0.1453, 0.484], ["O", 0.7122, 0.1568, 0.3687], ["Ga", 0.6222, 0.5548, 0.94], ["O", 0.0534, 0.7465, 0.1395], ["B", 0.649, 0.5442, 0.1378], ["O", 0.5787, 0.0088, 0.7902], ["O", 0.5439, 0.2559, 0.8748], ["O", 0.6588, 0.5211, 0.2479], ["B", 0.2861, 0.8329, 0.7581], ["B", 0.3621, 0.0213, 0.9054], ["O", 0.3247, 0.819, 0.8629], ["B", 0.1023, 0.18, 0.4298], ["B", 0.6258, 0.7105, 0.5867], ["O", 0.651, 0.4196, 0.8868], ["O", 0.5498, 0.8905, 0.3537], ["O", 0.8368, 0.4947, 0.5581], ["O", 0.7447, 0.5742, 0.0733], ["B", 0.4622, 0.9459, 0.3976], ["O", 0.3409, 0.0652, 0.8021], ["O", 0.4146, 0.038, 0.3619], ["B", 0.8304, 0.214, 0.6499], ["B", 0.8544, 0.913, 0.6228], ["O", 0.725, 0.1657, 0.1683], ["O", 0.7039, 0.4426, 0.422], ["O", 0.2266, 0.7603, 0.4888], ["O", 0.2239, 0.3343, 0.2851], ["B", 0.9147, 0.1845, 0.9811], ["B", 0.9877, 0.1804, 0.1731], ["O", 0.6522, 0.0613, 0.9709], ["O", 0.8941, 0.4586, 0.3743], ["O", 0.2121, 0.1684, 0.3931], ["O", 0.474, 0.1858, 0.707], ["O", 0.0603, 0.0874, 0.4845], ["B", 0.9901, 0.2195, 0.7789], ["O", 0.049, 0.2782, 0.4335], ["O", 0.9346, 0.247, 0.6832], ["B", 0.8129, 0.4617, 0.4504], ["O", 0.0255, 0.5628, 0.7408], ["B", 0.288, 0.6299, 0.3113], ["O", 0.8499, 0.9152, 0.9219], ["O", 0.6834, 0.6151, 0.5786], ["B", 0.4294, 0.1095, 0.2716], ["O", 0.6883, 0.3281, 0.2617], ["O", 0.395, 0.0418, 0.6131], ["O", 0.1823, 0.6855, 0.3133], ["Ga", 0.9917, 0.3579, 0.3213], ["O", 0.4441, 0.3722, 0.7453], ["B", 0.788, 0.8826, 0.8349], ["O", 0.7543, 0.1833, 0.7264], ["O", 0.9335, 0.9615, 0.397], ["B", 0.9751, 0.0157, 0.4908], ["O", 0.8164, 0.2394, 0.0009], ["O", 0.1262, 0.8765, 0.3646], ["B", 0.6131, 0.326, 0.9341], ["O", 0.9221, 0.899, 0.1784], ["O", 0.8545, 0.7331, 0.1138], ["O", 0.1042, 0.2306, 0.7745], ["O", 0.2008, 0.7941, 0.0152], ["O", 0.9262, 0.5552, 0.1566], ["O", 0.673, 0.0627, 0.5395], ["O", 0.956, 0.2869, 0.1948], ["O", 0.9746, 0.1386, 0.0655], ["B", 0.2642, 0.8631, 0.9523], ["B", 0.569, 0.0346, 0.901], ["O", 0.4082, 0.8919, 0.4903], ["B", 0.6402, 0.7384, 0.7871], ["B", 0.1346, 0.8275, 0.1033], ["O", 0.6352, 0.292, 0.0419], ["B", 0.2675, 0.2335, 0.3196], ["O", 0.2757, 0.2793, 0.6975], ["O", 0.3797, 0.6855, 0.3416], ["O", 0.465, 0.0201, 0.9507], ["Ga", 0.3974, 0.7324, 0.4833], ["O", 0.1431, 0.9262, 0.1488], ["O", 0.3611, 0.8523, 0.6717], ["Ga", 0.858, 0.825, 0.4059], ["B", 0.7095, 0.2181, 0.2743], ["B", 0.207, 0.4439, 0.2826], ["O", 0.0335, 0.1164, 0.2542], ["O", 0.1768, 0.8203, 0.7334], ["B", 0.1269, 0.5193, 0.7201], ["O", 0.8243, 0.8288, 0.5572], ["O", 0.9471, 0.1763, 0.8731]]}, "structure_after_r2scan": {"lattice_angstrom": [[13.003, 0.093, 0.614], [0.093, 11.798, -0.144], [0.614, -0.144, 11.285]], "sites_fractional": [["Ga", 0.1206, 0.7648, 0.6637], ["O", 0.3499, 0.8731, 0.0098], ["O", 0.9338, 0.7282, 0.2893], ["O", 0.7995, 0.2108, 0.5185], ["O", 0.3171, 0.6105, 0.5756], ["O", 0.1004, 0.4299, 0.7905], ["O", 0.105, 0.4573, 0.2129], ["B", 0.8518, 0.607, 0.0998], ["O", 0.9273, 0.0032, 0.5881], ["O", 0.7282, 0.8228, 0.3507], ["O", 0.2695, 0.5161, 0.264], ["O", 0.5335, 0.1164, 0.2009], ["O", 0.8277, 0.6643, 0.7234], ["O", 0.6189, 0.7953, 0.7081], ["B", 0.7985, 0.6342, 0.6132], ["O", 0.3653, 0.1873, 0.238], ["B", 0.1382, 0.7774, 0.3906], ["B", 0.3196, 0.3831, 0.7622], ["Ga", 0.0191, 0.5918, 0.2426], ["Ga", 0.8299, 0.8816, 0.0592], ["O", 0.7062, 0.827, 0.8793], ["B", 0.6325, 0.8397, 0.4006], ["B", 0.7287, 0.4417, 0.3246], ["B", 0.7325, 0.2473, 0.0443], ["B", 0.1438, 0.3286, 0.7414], ["Ga", 0.049, 0.9595, 0.2286], ["B", 0.4516, 0.0414, 0.7493], ["O", 0.579, 0.5554, 0.1224], ["O", 0.592, 0.6736, 0.8695], ["B", 0.2641, 0.5666, 0.6685], ["B", 0.933, 0.6693, 0.7324], ["B", 0.4557, 0.2499, 0.8157], ["O", 0.1553, 0.6015, 0.6954], ["O", 0.7136, 0.9204, 0.1418], ["Ga", 0.6421, 0.0444, 0.1242], ["Ga", 0.6846, 0.0562, 0.6906], ["B", 0.9522, 0.7671, 0.1659], ["O", 0.5936, 0.7965, 0.5089], ["O", 0.3048, 0.4949, 0.7417], ["O", 0.9845, 0.7629, 0.6957], ["B", 0.415, 0.9039, 0.5888], ["O", 0.789, 0.9394, 0.722], ["B", 0.733, 0.1378, 0.4699], ["O", 0.7176, 0.1485, 0.3516], ["Ga", 0.6122, 0.5603, 0.9631], ["O", 0.0553, 0.7175, 0.1238], ["B", 0.6732, 0.5534, 0.1599], ["O", 0.5662, 0.0276, 0.789], ["O", 0.5355, 0.2441, 0.8865], ["O", 0.6971, 0.5376, 0.2734], ["B", 0.3003, 0.8112, 0.758], ["B", 0.4074, 0.9468, 0.9403], ["O", 0.3353, 0.7511, 0.8466], ["B", 0.105, 0.1798, 0.4056], ["B", 0.6406, 0.7469, 0.5981], ["O", 0.6024, 0.4311, 0.8816], ["O", 0.562, 0.9027, 0.3411], ["O", 0.8737, 0.5776, 0.5388], ["O", 0.7539, 0.5738, 0.0692], ["B", 0.4629, 0.9327, 0.3703], ["O", 0.3859, 0.9725, 0.8289], ["O", 0.407, 0.0115, 0.321], ["B", 0.8176, 0.2187, 0.638], ["B", 0.8595, 0.9185, 0.6156], ["O", 0.7329, 0.1809, 0.1488], ["O", 0.7809, 0.4505, 0.423], ["O", 0.1764, 0.7787, 0.5063], ["O", 0.2328, 0.3212, 0.2364], ["B", 0.907, 0.1869, 0.9516], ["B", 0.9756, 0.1704, 0.1471], ["O", 0.6596, 0.0649, 0.9586], ["O", 0.9566, 0.4915, 0.367], ["O", 0.2073, 0.16, 0.3602], ["O", 0.4264, 0.1583, 0.7548], ["O", 0.0556, 0.0906, 0.4627], ["B", 0.9792, 0.2333, 0.7358], ["O", 0.0597, 0.2835, 0.4086], ["O", 0.9106, 0.2635, 0.6593], ["B", 0.8676, 0.5078, 0.4424], ["O", 0.9807, 0.5781, 0.7798], ["B", 0.2508, 0.623, 0.3093], ["O", 0.8647, 0.9118, 0.9037], ["O", 0.7033, 0.6526, 0.5773], ["B", 0.4373, 0.1035, 0.2512], ["O", 0.7058, 0.3394, 0.277], ["O", 0.4565, 0.9969, 0.628], ["O", 0.1466, 0.666, 0.3319], ["Ga", 0.0067, 0.3532, 0.2912], ["O", 0.4068, 0.353, 0.809], ["B", 0.7881, 0.8916, 0.8372], ["O", 0.749, 0.1838, 0.7267], ["O", 0.9312, 0.9766, 0.3763], ["B", 0.9719, 0.025, 0.4734], ["O", 0.8176, 0.2512, 0.9664], ["O", 0.1038, 0.8688, 0.3471], ["B", 0.5949, 0.3284, 0.9299], ["O", 0.938, 0.8863, 0.1586], ["O", 0.8731, 0.7226, 0.0883], ["O", 0.0819, 0.2515, 0.6991], ["O", 0.2222, 0.7273, 0.0227], ["O", 0.9181, 0.5388, 0.1451], ["O", 0.6861, 0.0507, 0.53], ["O", 0.9409, 0.2772, 0.1841], ["O", 0.9448, 0.1272, 0.0409], ["B", 0.3008, 0.784, 0.9626], ["B", 0.5736, 0.0351, 0.9133], ["O", 0.4058, 0.8769, 0.4679], ["B", 0.6405, 0.7615, 0.819], ["B", 0.1415, 0.7861, 0.0878], ["O", 0.6445, 0.3023, 0.0286], ["B", 0.2682, 0.2216, 0.2811], ["O", 0.2467, 0.3064, 0.7384], ["O", 0.3273, 0.6908, 0.3369], ["O", 0.4915, 0.994, 0.9855], ["Ga", 0.3229, 0.7388, 0.4902], ["O", 0.1431, 0.8963, 0.1106], ["O", 0.3646, 0.8171, 0.6491], ["Ga", 0.8579, 0.8394, 0.3848], ["B", 0.7211, 0.2261, 0.2659], ["B", 0.2045, 0.4311, 0.2373], ["O", 0.0408, 0.1111, 0.2098], ["O", 0.1996, 0.8405, 0.7564], ["B", 0.0779, 0.5344, 0.7578], ["O", 0.8431, 0.8285, 0.5474], ["O", 0.9615, 0.1831, 0.8428]]}, "run_times": ["r²SCAN and HSE06 on the channel's crystal in our DFT code (4 atoms): 11 s on 16 vCPUs (Intel Xeon).", "melt, quench and vibrations of the glass with PET-MAD, 6 runs (125 atoms): 2,981 to 3,086 s each on 4 vCPUs (AMD EPYC).", "r²SCAN relaxation of the glass in our DFT code, 6 runs (125 atoms): 548 to 1,232 s each on 16 vCPUs (AMD EPYC, Intel Xeon).", "levels of the glass in our DFT code, once with HSE06 and twice with dielectric-dependent PBE0, 6 runs (125 atoms): 271 to 444 s each on 16 vCPUs (AMD EPYC).", "melt and quench of the insulator on the channel with PET-MAD, 10 runs (312 atoms): 789 to 1,747 s each on 16 vCPUs (AMD EPYC, Intel Xeon).", "r²SCAN relaxation of the stack in our DFT code, 10 runs (402 atoms): 391 to 982 s each on 16 vCPUs (AMD EPYC, Intel Xeon)."]}